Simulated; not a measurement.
{"formula": "La4RhIn12", "space_group": "Im-3m", "property": "electric field gradients and quadrupole couplings", "method": {"name": "r²SCAN", "program": "dft", "known_error": "In our tests on 74 crystals, 83 quadrupole couplings of various elements lay typically 10% from the measured ones, and within 25% four times in five, though small ones can be far off."}, "notes": ["The gradients are for atoms at rest. Vzz is the tensor's principal value of largest size. A coupling is the size of eQVzz/h, for the isotope's tabulated quadrupole moment Q (Stone, IAEA, INDC(NDS)-0833, 2021). A site's number counts its element's sites in the structure's order.", "Spin–orbit coupling is left out, which can move the gradients at and beside In. In our tests it moved some heavy elements' by next to nothing, and Bi's in Bi₂Se₃ by over half."], "caution": "Some of these results are doubtful; see the notes after them.", "values": {"sites": {"La": {"Vzz_1e21_V_per_m2": 5.2, "asymmetry": 0.0, "isotope": "139La", "quadrupole_coupling_size_MHz": 25.9, "highest_NQR_line_MHz": 5.55}, "Rh": {"Vzz_1e21_V_per_m2": 0.0}, "In1": {"Vzz_1e21_V_per_m2": 11.4, "asymmetry": 0.0, "Vzz_axis": "along ⟨100⟩", "isotope": "115In", "quadrupole_coupling_size_MHz": 212, "highest_NQR_line_MHz": 35.4}, "In2": {"Vzz_1e21_V_per_m2": -3.92, "asymmetry": 0.0, "Vzz_axis": "along ⟨100⟩ (towards a neighbouring Rh)", "isotope": "115In", "quadrupole_coupling_size_MHz": 73.2, "highest_NQR_line_MHz": 12.2}}}, "structure": {"cell": {"a": 9.573}, "sites": [["La", "8c", 0.25, 0.25, 0.25], ["Rh", "2a", 0, 0, 0], ["In", "12d", 0.25, 0, 0.5], ["In", "12e", 0.2807, 0, 0]], "relaxed_in": "r²SCAN", "starting_structure": "a calculated one from the Alexandria database"}, "ground_state": {"method": "r²SCAN", "program": "dft", "energy_above_hull_meV_per_atom": 0, "magnetic_order": "none"}, "notes_on_the_results": {"notes": ["At In2, a coarser mesh of k-points changes the gradient by 7%.", "By Löwdin's projections, In1's p orbital along the axis of Vzz holds 0.55 electrons, and the two across it 0.71 each on average; In2's p orbital along the axis of Vzz holds 0.66 electrons, and the two across it 0.66 each on average. These counts move charge from anions to cations, so they compare only between sites with like neighbours, and to about 0.03 electron. In our tests an imbalance of under 0.2 electron followed the gradient poorly.", "At La, a coarser mesh of k-points may change the gradient by up to a quarter, or by 0.04 × 10²¹ V/m² where it is small."]}, "run_times": {"this_property": ["r²SCAN single point with electric field gradients (17 atoms, 8×8×8 k-mesh): 12 s on 16 vCPUs (AMD EPYC).", "r²SCAN single point with electric field gradients (17 atoms, 6×6×6 k-mesh): 27 s on 4 vCPUs (AMD EPYC).", "r²SCAN single point (17 atoms, 8×8×8 k-mesh): 11 s on 16 vCPUs (AMD EPYC).", "Together these used 7.9 vCPU-minutes."]}}